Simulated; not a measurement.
{"formula": "RbNiRhS3", "space_group": "P2_1/m", "property": "relaxed structure and formation energy", "method": {"name": "r²SCAN", "program": "dft", "known_error": "On compounds other than oxides and halides in our tests, it missed measured formation enthalpies by 0.06 eV per atom and volumes by 1.6% on average. Its competing phases and elements may have used any of our builds. Put on one zero, their energies agreed within 0.13 meV per atom in nine of ten, but about one magnetic run in fifty ended in another state."}, "notes": ["A learned potential took the relaxation's first steps, and DFT finished it. No distortion of lower symmetry was looked for, except any that an order of spins or orbitals brings, so the crystal may be unstable against one.", "The hull is built from a list of measured and predicted phases of these elements, in the same method. Most of those were relaxed by a learned potential and then loosely by DFT, which in a few left the potential's cell as it was.", "In our tests the cohesive energies of 22 transition metals missed by 0.4 eV per atom on average, and a compound carries its elements' errors in proportion.", "A label such as S1 counts that element's sites, in the structure's order.", "Our list of phases has no other structure of this formula, so none was compared.", "r²SCAN's large moments can open a gap in a chalcogenide or pnictide of Fe, Co or Ni that is really a metal, as FeSe is, though a real gap may also be over twice as wide.", "r²SCAN can choose the wrong magnetic order, or give one to a crystal that really has none."], "values": {"formation_energy_eV_per_atom": -0.764, "energy_above_hull_meV_per_atom": 50, "cohesive_energy_eV_per_atom": 4.05, "band_gap_eV": 0.25, "gap_is_direct": false, "least_direct_gap_eV": 0.7, "density_g_per_cm3": 4.49, "volume_Å3_per_atom": 21.13, "magnetic_order": "antiferromagnetic", "kind_of_order_is_decided_in_this_method": true, "net_moment_μB_per_formula_unit": 0.0, "dimensions_of_bonding": 3, "is_polar": false, "nearest_neighbours_Å": {"Ni–S": 2.18, "Rh–S": 2.37, "Rb–S": 3.31}, "neighbours": {"Rb": "8 S (7 at 3.31 to 3.39 and 1 at 4.14 Å), 2 Rb at 3.65 Å and 3 Ni (2 at 3.86 and 1 at 4.01 Å) [1 more S at 4.74 Å]", "Ni": "4 S (1 at 2.18, 2 at 2.26 and 1 at 2.28 Å), 2 Ni at 2.72 Å and 2 Rh at 2.84 Å [NiS₄ tetrahedron, angles 106 to 112°]", "Rh": "6 S at 2.37 to 2.47 Å and 2 Ni at 2.84 Å [RhS₆ octahedron, angles 82 to 99°]", "S1": "1 Ni at 2.18 Å, 2 Rh at 2.46 Å and 3 Rb (2 at 3.33 and 1 at 3.39 Å)", "S2": "3 Rh (1 at 2.37 and 2 at 2.39 Å) and 2 Rb at 3.31 Å", "S3": "3 Ni (2 at 2.26 and 1 at 2.28 Å), 1 Rh at 2.47 Å and 3 Rb (2 at 3.39 and 1 at 4.14 Å)"}, "shortest_distances_of_other_pairs_Å": {"Rh–Rh": 3.57}, "lowest_mixture_of_other_formulas": [{"formula": "Rb2Ni3S4", "space_group": "Fmmm", "share_of_atoms": 0.5, "formation_energy_eV_per_atom": -0.878, "structure_is_from": "the Materials Project"}, {"formula": "RbRh5S8", "space_group": "C2/m", "share_of_atoms": 0.389, "formation_energy_eV_per_atom": -0.705, "structure_is_from": "Alexandria"}, {"formula": "RbRhS2", "space_group": "R-3m", "share_of_atoms": 0.111, "formation_energy_eV_per_atom": -0.904, "structure_is_from": "Alexandria"}], "energy_above_that_mixture_meV_per_atom": 50}, "structure": {"cell": {"a": 8.309, "b": 3.646, "c": 9.308, "beta": 115.91}, "sites": [["Rb", "2e", 0.2395, 0.25, 0.2602], ["Ni", "2e", 0.09, 0.25, 0.6158], ["Rh", "2e", 0.6777, 0.25, 0.1525], ["S", "2e", 0.1325, 0.25, 0.8642], ["S", "2e", 0.5184, 0.25, 0.8698], ["S", "2e", 0.7922, 0.25, 0.4461]], "relaxed_in": "r²SCAN", "before_relaxation": {"source": "a calculated one from the Alexandria database", "space_group": "P2_1/m", "cell": {"a": 8.379, "b": 3.671, "c": 9.265, "beta": 115.38}, "sites": [["Rb", "2e", 0.2368, 0.25, 0.2574], ["Ni", "2e", 0.0887, 0.25, 0.6115], ["Rh", "2e", 0.6825, 0.25, 0.1527], ["S", "2e", 0.133, 0.25, 0.8613], ["S", "2e", 0.5144, 0.25, 0.8674], ["S", "2e", 0.8008, 0.25, 0.4478]]}}, "notes_on_the_results": {"notes": ["Through its 4 S, Ni shares edges with 2 Ni and 2 Rh, and corners with 2 Ni (Ni–S–Ni 108°) and 1 Rh. Through its 6 S, Rh shares edges with 2 Ni and 4 Rh, and a corner with 1 Ni. That count leaves out Rb.", "The formation energy is relative to bcc Rb, ferromagnetic fcc Ni, fcc Rh and orthorhombic S₈.", "The band gap is indirect, from the zone-boundary point k = (0.5, 0, −0.5) to the zone-boundary point k = (0, 0.5, 0). The least direct gap lies at the zone-boundary point k = (0.5, 0, −0.5). Here k is in the reciprocal axes of the conventional cell."]}, "run_times": {"relaxation_and_ground_state": ["The learned potential PET-OMat, first guess at the structure, which DFT may not use (12 atoms): 7 s on 4 vCPUs (AMD EPYC).", "r²SCAN single point, 4 runs (12 atoms): from 21 s (192 k-points, light settings) to 24 s (40 k-points, spin-polarised) on 4 vCPUs (Intel Xeon), summing to 88 s.", "r²SCAN single point, 25 runs (spin-polarised): from 11 s (12 atoms, 192 k-points, light settings) to 88 s (24 atoms, 96 k-points, light settings) on 16 vCPUs, summing to 15 min.", "r²SCAN relaxation, 7 runs (spin-polarised): from 37 s (12 atoms, 168 k-points, 6 steps) to 97 s (24 atoms, 84 k-points, 6 steps) on 16 vCPUs (Intel Xeon), summing to 7.7 min.", "r²SCAN single point with band energies, 2 runs (12 atoms, 168 k-points, spin-polarised): 46 s (bands at 165 k-points) and 56 s (bands at 31 k-points) on 16 vCPUs.", "Together these used 6.6 vCPU-hours."]}}